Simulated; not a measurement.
{"formula": "Ta4InAlC2", "space_group": "P-6m2", "property": "orbital make-up of the electronic states", "method": {"name": "r²SCAN, with Löwdin's projections of the states", "program": "our DFT code", "known_error": "In our tests on 61 crystals, our DFT code and VASP agreed within 0.05 eV on a centre and 1 point on a share nine times in ten, but another choice of orbitals often changes a share by 10 to 60% of itself, and typically moves a centre by 0.1 eV, or by 0.3 for an early metal's d and 0.7 for a metal's p."}, "notes": ["Our DFT code projects the states on free atoms' orbitals, made orthogonal by Löwdin's method, and our own script averages over energy, so counts and shares are approximate.", "A shell's centre is the mean energy of the middle 80% of its filled states, over all its element's atoms, and its marks are the means around their 10% and 90% points. Its count includes its share of the bonds, so a formally empty shell has one too.", "Energies are from the Fermi level, and states are counted down to −17 eV. A shell may have gaps between its marks, so its centre is a mean and needn't be a level. Weight in a distant band can pull a mark far out, and the centre too.", "Densities of states are of both spins, and are converged to about 5%, except beside narrow peaks and in dips. Those at the Fermi level are averaged over about 0.1 eV, so beside a steep edge they take in its tail.", "The rest of the states lies in shells that aren't named, such as most elements' outer s, or in no orbital, as between the atoms. Most metals' empty p shells aren't projected on, so their neighbours' counts and shares take in part of that weight.", "These states are calculated without spin–orbit coupling, which would split In 5p and Ta 5d."], "values": {"filled_shells": {"Ta 5d": {"electrons_per_atom": 3.9, "centre_eV": -3.59, "lower_mark_eV": -8.5, "upper_mark_eV": -0.8}, "In 5s": {"electrons_per_atom": 1.0, "centre_eV": -6.5, "lower_mark_eV": -9.6, "upper_mark_eV": -3.0}, "In 5p": {"electrons_per_atom": 2.2, "centre_eV": -3.95, "lower_mark_eV": -8.3, "upper_mark_eV": -1.6}, "Al 3p": {"electrons_per_atom": 2.2, "centre_eV": -3.52, "lower_mark_eV": -7.4, "upper_mark_eV": -1.6}, "C 2p": {"electrons_per_atom": 3.2, "centre_eV": -5.38, "lower_mark_eV": -7.2, "upper_mark_eV": -3.6}}, "states_at_the_fermi_level_per_eV_per_atom": 0.38, "mean_states_per_eV_per_atom_in_ranges_from_the_fermi_level": {"−1.5 to 0 eV": 0.3, "−0.3 to 0 eV": 0.35, "0 to 0.3 eV": 0.35, "0 to 1.5 eV": 0.51}, "shares_at_the_fermi_level_percent": {"Ta 5d": 86, "C 2p": 4, "Al 3p": 3, "In 5p": 3, "the rest": 4}, "states_at_the_fermi_level_per_eV_per_atom_of_its_element": {"Ta 5d": 0.66, "In 5s": 0.003, "In 5p": 0.084, "Al 3p": 0.1, "C 2p": 0.064}}, "structure": {"cell": {"a": 3.108, "c": 14.228}, "sites": [["Ta", "2g", 0, 0, 0.3443], ["Ta", "2h", "1/3", "2/3", 0.1704], ["In", "1a", 0, 0, 0], ["Al", "1d", "1/3", "2/3", 0.5], ["C", "2i", "2/3", "1/3", 0.2568]], "relaxed_in": "r²SCAN", "starting_structure": "a calculated one from the Open Quantum Materials Database"}, "ground_state": {"method": "r²SCAN", "program": "our DFT code", "energy_above_hull_meV_per_atom": 39, "magnetic_order": "none"}, "notes_on_the_results": {"notes": ["Within 1.5 eV of the Fermi level the density of states, per eV and atom and averaged over about 0.1 eV, is highest (0.82) at +1.25 eV. Within 1.5 eV of the Fermi level it is lowest (0.24) at −1.10 eV."]}, "run_times": {"this_property": ["Our DFT code, r²SCAN single point with density of states (8 atoms, 507 k-points, 2,880-point k-mesh for the density of states): 40 s on 4 vCPUs (AMD EPYC)."]}}